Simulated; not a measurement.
{"formula": "TbPt2Sn", "space_group": "P6_3/mmc", "property": "surface energy and work function", "of": {"face": "(1 0 -1 3)", "terminations": ["Sn, with TbPt2 at 1.00 Å beneath it as cut", "TbPt2, with Sn at 0.20 Å beneath it as cut"]}, "method": {"name": "r²SCAN on a slab", "program": "our DFT code", "known_error": "In our r²SCAN tests, work functions were 0.2 eV too low on average and up to 0.7 (37 faces of 16 crystals), and five elements' mean surface energies within 21% of measurement; compounds' are untested."}, "notes": ["The surface stress is rough: in our test on one face of a metal, it went from 0.8 to 1.9 N/m with the mesh and the thickness.", "The cut breaks 14.8 Tb–Pt (3.00 to 3.08 Å), 13.4 Tb–Sn (3.47 Å), 7.4 Pt–Pt (2.94 to 3.07 Å) and 7.4 Pt–Sn (2.74 Å) bonds per nm², for the two new faces together.", "The slab's two sides differ, so its energy and stress are their means, and any pair of numbers is in the order of the terminations.", "The slab is bare and stoichiometric. A learned potential (PET-OMat) chose its cut and starting positions, from which r²SCAN relaxed it, with its middle held. A reconstruction may have been missed, and no other thickness was tried.", "The values leave out spin–orbit coupling.", "The remaining notes are on the crystal's structure and ground state.", "Tb is calculated as trivalent, with its 4f electrons held in the core, so their moment and levels are left out. Its PAW file is pslibrary's, regenerated with an added f projector that was set by agreement with VASP.", "The ground state's values with spin–orbit coupling are our DFT code's without it, plus the changes that VASP finds in r²SCAN, since our DFT code can't add it with our PAW files that hold 4f electrons in the core."], "caution": "The crystal's structure or ground state is in some doubt; see the notes after the results.", "values": {"mean_surface_energy_J_per_m2": 1.29, "work_function_eV": [3.94, 3.77], "mean_tensile_surface_stress_averaged_over_directions_N_per_m": 1.2, "outer_atoms_move_out_from_slab_middle_A": [{"Sn": -0.12}, {"Pt": -0.19, "Tb": -0.16}]}, "structure": {"cell": {"a": 4.529, "c": 9.1}, "sites": [["Tb", "2c", "1/3", "2/3", 0.25], ["Pt", "4f", "1/3", "2/3", 0.5885], ["Sn", "2a", 0, 0, 0]], "relaxed_in": "r²SCAN", "starting_structure": "a calculated one from the Materials Project", "slab": {"atoms": 40, "thickness_A": 12.0, "surface_cell": {"a": 4.53, "b": 15.05, "gamma": 81.3}}}, "ground_state": {"method": "r²SCAN", "program": "our DFT code", "energy_above_hull_meV_per_atom": 0, "magnetic_order_without_4f_moments": "none"}, "notes_on_the_results": {"notes": ["Another cut of this face gives 1.28 J/m².", "The remaining notes are on the crystal's structure and ground state.", "Learned potentials relaxed some other structures of this formula and put them higher, and DFT didn't calculate them, so one may still be lower."]}, "run_times": {"this_property": ["The learned potential PET-OMat, first guess at the structure, which DFT may not use (8 atoms): 7 s on 4 vCPUs (AMD EPYC).", "The learned potential PET-OMat, screening and relaxations of candidate slabs, 3 runs (at most 112 atoms): from 25 s (1 face) to 3.9 min (13 faces) on 16 vCPUs (AMD EPYC), summing to 5.2 min.", "Our DFT code, r²SCAN relaxation in a fixed cell, 6 runs (cell with vacuum): from 18 s (16 atoms, 64 k-points, 5 steps) to 4.4 min (80 atoms, 16 k-points, 6 steps) on 16 vCPUs (AMD EPYC), summing to 10 min.", "Our DFT code, r²SCAN single point, 9 runs: from 17 s (16 atoms, 144 k-points, cell with vacuum) to 2.3 min (40 atoms, 48 k-points, cell with vacuum) on 16 vCPUs, summing to 11 min.", "Our DFT code, r²SCAN single point, 2 runs (8 atoms): 15 s (1,152 k-points) and 62 s (1,224 k-points) on 4 vCPUs (Intel Xeon).", "Together these used 7.0 vCPU-hours.", "These runs were for 6 cuts of its faces together."]}}